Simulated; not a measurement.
{"formula": "BiSeBr", "space_group": "Pnma", "property": "spin–orbit splittings at the band edges", "method": {"name": "r²SCAN with spin–orbit coupling", "program": "dft", "known_error": "In our tests on 11 semiconductors with no atom heavier than tellurium, r²SCAN's split-off energies were typically 5% under the measured ones (in Carrier and Wei, arXiv:cond-mat/0403409), while its gaps are usually too narrow, and its spin splittings have had only one test against measurement (Sakano et al., arXiv:1205.3005)."}, "notes": ["The bands, and so the gap, were made self-consistent with spin–orbit coupling, with no atom moved.", "The crystal has an inversion, which with time reversal keeps every level twofold, so no band's spins are split.", "Coordinates of k are in the reciprocal axes of the conventional cell.", "The remaining notes are on the crystal's structure and ground state.", "Without spin–orbit coupling, the gap in r²SCAN+rVV10 of a compound of Pb, Bi or Po can be far wider than the real one, as it is in PbTe and Bi₂Te₃.", "With spin–orbit coupling a gap in r²SCAN+rVV10 is usually too narrow, so it needn't be nearer the real one than the gap without."], "structure": {"cell": {"a": 8.295, "b": 4.114, "c": 10.473}, "sites": [["Bi", "4c", 0.1305, 0.25, 0.1336], ["Se", "4c", 0.3191, 0.25, 0.4513], ["Br", "4c", 0.0204, 0.25, 0.6863]], "relaxed_in": "r²SCAN+rVV10", "starting_structure": "a calculated one from the Materials Project"}, "values": {"r²SCAN_gap_without_the_coupling_eV": 1.89, "r²SCAN_gap_with_the_coupling_eV": 1.19, "valence_top_at": "near k = (0, 0.15, 0)", "conduction_bottom_at": "Γ", "valence_spin_splitting_meV": 0, "valence_spin_splitting_coefficient_α_eV_Å": 0, "conduction_spin_splitting_meV": 0, "conduction_spin_splitting_coefficient_α_eV_Å": 0}, "measured": ["Measured: optical gap 1.54 eV (light polarised E perpendicular to c)."], "ground_state": {"method": "r²SCAN+rVV10", "program": "dft", "energy_above_hull_meV_per_atom": 0, "magnetic_order": "none"}, "notes_on_the_results": {"notes": ["Without the coupling, neither edge is a threefold level that lies clear of the other bands, so no split-off energy is given."]}, "run_times": {"this_property": ["r²SCAN single point, 2 runs (12 atoms): 10 s (36 k-points) and 19 s (120 k-points) on 4 vCPUs (AMD EPYC).", "r²SCAN single point with band energies (12 atoms, 36 k-points, bands at 68 k-points): 9 s on 16 vCPUs (AMD EPYC).", "r²SCAN single point with band energies, 3 runs (12 atoms, 36 k-points): from 13 s (bands at 10 k-points) to 21 s (bands at 45 k-points) on 4 vCPUs (AMD EPYC), summing to 48 s.", "r²SCAN+SOC single point with band energies (12 atoms, 36 k-points, with a search for the band edges over many further k-points): 14 s on 16 vCPUs (AMD EPYC).", "Together these used 11 vCPU-minutes."]}}